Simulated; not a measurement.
{"formula": "Ag2HgGeSeS3", "space_group": "Cm", "property": "Pockels effect", "method": {"name": "r²SCAN perturbation theory for χ⁽²⁾, the Raman tensors, the Born charges and the vibrations at Γ, in a clamped cell at 0 K and at low optical frequency", "program": "The DFT code, with our own scripts for combining those by Veithen, Gonze and Ghosez's formula", "known_error": "The error of these figures isn't known, since our tests against measurement counted no such run."}, "notes": ["The values leave out spin–orbit coupling.", "The remaining notes are on the crystal's structure and ground state.", "The ground state's two gaps alone don't show whether spin–orbit coupling has inverted the bands.", "r²SCAN puts Cu's and Ag's filled d levels too high, so such a compound's gap is typically 0.6 to 1.1 eV too narrow, and can close."], "caution": "Some of these results are doubtful; see the notes after them.", "structure": {"cell": {"a": 8.126, "b": 7.978, "c": 7.123, "beta": 124.17}, "sites": [["Ag", "4b", 0, 0.2253, 0], ["Hg", "2a", 0.4688, 0, 0.4895], ["Ge", "2a", 0.9711, 0, 0.4808], ["Se", "2a", 0.3238, 0, 0.7404], ["S", "2a", 0.8569, 0, 0.7018], ["S", "4b", 0.369, 0.2762, 0.2513]], "relaxed_in": "r²SCAN", "starting_structure": "a calculated one from the Open Quantum Materials Database"}, "values": {"largest_r_pm_per_V": null, "largest_n3r_pm_per_V": null, "largest_n3r_over_the_permittivity_along_the_field_pm_per_V": null}, "ground_state": {"method": "r²SCAN", "program": "dft", "energy_above_hull_meV_per_atom": 14, "magnetic_order": "none"}, "notes_on_the_results": {"notes": ["This run failed a check, so its figures are only in these notes, as calculated, and aren't given as values. In r²SCAN the least direct gap is only 0.43 eV, which is too small for us to rely on a response of third order.", "The electrons' response keeps r²SCAN's own gap, which is about 0.4 eV on its k-mesh, though a mesh can miss the band edges. The cell is clamped, as above its acoustic resonances, so the part that a piezoelectric strain adds is left out.", "r in pm/V, with its electrons' and its ions' parts in brackets, and x along a, y along b and z normal to both: r₁₁ = −13.3 (−6.73, −6.61), r₁₃ = −8.00 (−2.56, −5.44), r₂₃ = +7.25 (+0.70, +6.55), r₅₁ = −5.67 (−2.73, −2.94), r₃₁ = −5.49 (−3.67, −1.82), r₄₂ = +5.29 (+0.72, +4.56), and the other independent entries are smaller.", "The largest coefficient for any polarisation of the light and direction of the field is 19.0 pm/V, for light polarised at θ = 64° from z and φ = 0° from x, and a field at θ = 59° from z and φ = 0° from x. The clamped permittivity along that field is 15.5.", "Of that coefficient, taken as positive, the electrons give +9.66 pm/V and the ions +9.30. The ions' largest parts come from the vibrations at 25 cm⁻¹ (+5.20 pm/V, with its kinetic energy 47% on Ag and 41% on Hg), 42 cm⁻¹ (+1.97 pm/V, with 60% on Hg, 17% on Ge and 11% on Ag) and 220 cm⁻¹ (+1.59 pm/V, with 80% on S).", "The electrons' refractive index n at low frequency is 2.855 for light polarised at θ = 10° from z and φ = 180° from x; 2.904 along b; 2.982 at θ = 80° from z and φ = 0° from x (x lies along a, and z is normal to a and b). A field E changes the refractive index n by −n³rE/2.", "The product n³r reaches 498 pm/V, for about the same light and field as r.", "The ratio of n³r to the clamped permittivity along the field reaches 33.4 pm/V, for light polarised at θ = 66° from z and φ = 0° from x, and a field at θ = 40° from z and φ = 0° from x. There n is 2.975, the clamped permittivity is 14.1, and r is 17.9 pm/V, of which the electrons give +9.00 pm/V and the ions +8.92. The ions' largest parts come from the vibrations at 25 cm⁻¹ (+4.46 pm/V, with its kinetic energy 47% on Ag and 41% on Hg) and 42 cm⁻¹ (+2.49 pm/V, with 60% on Hg, 17% on Ge and 11% on Ag)."]}, "run_times": {"this_property": ["r²SCAN DFPT Raman tensors and χ⁽²⁾ with their ground state (8 atoms, 4×4×4 k-mesh, 384-point k-mesh for the density and further k-points of its own for the field's response): 12 min on 16 vCPUs (AMD EPYC).", "r²SCAN DFPT Γ-point phonons, permittivity and Born charges with their ground state (8 atoms, 200 k-points, further k-points of its own for the field's response): 87 s on 16 vCPUs (AMD EPYC).", "Together these used 3.7 vCPU-hours."]}}